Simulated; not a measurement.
{"formula": "Sc2ZrNiAu2Al3", "space_group": "Amm2", "property": "Mössbauer parameters", "of": {"nucleus": "197Au"}, "method": {"name": "r²SCAN", "program": "dft", "known_error": "Those of linear gold(I) were 11 to 38% too small, and those of square-planar gold(III) up to 1.9 mm/s off, most of all where the measured one is near zero."}, "notes": ["Spin–orbit coupling is left out, which can move the gradients at and beside Au. In our tests it moved some heavy elements' by next to nothing, and Bi's in Bi₂Se₃ by over half.", "Where the asymmetry is near 1, the signs and Vzz's axis say little.", "The line was fitted to shifts from −1.47 to +2.45 mm/s, so one outside that range may be further off."], "caution": "The crystal's structure or ground state is in some doubt; see the notes after the results.", "structure": {"cell": {"a": 3.89, "b": 11.954, "c": 6.804}, "sites": [["Sc", "4d", 0, 0.1987, 0], ["Zr", "2a", 0, 0, 0.4019], ["Ni", "2a", 0, 0, 0.7998], ["Au", "4e", 0.5, 0.1687, 0.3017], ["Al", "2b", 0.5, 0, 0.0368], ["Al", "4e", 0.5, 0.116, 0.685]], "relaxed_in": "r²SCAN", "starting_structure": "a calculated one from the Open Quantum Materials Database"}, "values": {"sites": {"Au": {"isomer_shift_mm_per_s": null, "quadrupole_splitting_mm_per_s": 1.43, "Vzz_1e21_V_per_m2": 11.7, "asymmetry": 0.99}}}, "ground_state": {"method": "r²SCAN", "program": "dft", "energy_above_hull_meV_per_atom": 8, "magnetic_order": "none"}, "notes_on_the_results": {"notes": ["The parameters are for atoms at rest. Velocities are for the γ ray of 77.3 keV. The splitting has the sign of eQVzz, for the ground level's tabulated quadrupole moment Q of +547 mb (Stone, IAEA, INDC(NDS)-0833, 2021).", "At Au the isomer shift comes out as +6.28 mm/s.", "At Au the asymmetry is so near 1 that the quadrupole splitting and Vzz have no sign.", "By Löwdin's projections in the DFT code, Au's d orbitals hold 9.51 electrons, and dxy + dx²−y² − (dxz + dyz)/2 − dz² is +0.02, with z along the axis of Vzz. These counts move charge from anions to cations, so they compare only between sites with like neighbours, and to about 0.03 electron. A positive imbalance makes Vzz more positive, but uneven p orbitals, which aren't counted, often outweigh it.", "The isomer shift is against a source in Pt, from the density at the nucleus by a straight line that is fitted to the measured shifts of 12 sites. It misses those by nearly a fifth of their range, so the shift isn't given as a value.", "The remaining notes are on the crystal's structure and ground state.", "Started from a learned potential's guess instead, DFT relaxes the crystal into another form, with space group Amm2 and 17.51 Å³ per atom, which is 4 meV per atom lower."]}, "run_times": {"this_property": ["r²SCAN single point with electric field gradients (9 atoms, 2,496 k-points): 4.3 min on 4 vCPUs (Intel Xeon).", "r²SCAN single point with electric field gradients on a coarser k-mesh as a check (9 atoms, 1,152 k-points): 56 s on 4 vCPUs (Intel Xeon).", "r²SCAN single point (9 atoms, 540 k-points): 44 s on 4 vCPUs (AMD EPYC).", "Together these used 24 vCPU-minutes."]}}